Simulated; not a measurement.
{"formula": "Zr6RhGe2", "space_group": "P-62m", "property": "optical response and colour of a metal", "method": {"name": "r²SCAN", "program": "dft", "known_error": "In our tests on 21 metals, its reflectance near 633 nm missed the measured one by 4 percentage points in the median, but by 19 to 28 in copper, TiN and AuAl₂, and in an earlier test by 38 in VN."}, "notes": ["The spectrum is that of independent particles, without local fields or spin–orbit coupling. The free electrons' damping isn't calculated, but taken as 0.1 eV. The transitions between bands are smeared by 0.1 eV, and their lifetimes, which would smooth peaks and dips, are left out.", "A reflectance is a flat surface's at normal incidence, and the colour is that of its mirror reflection in daylight. They and ε are means over polarisations. The film is free-standing and has that mean ε, and the sunlight is AM1.5G. The sphere is far smaller than the wavelength, and a value for a range is a mean over photon energy.", "The lowest plasmon is taken as the first energy at which ε₁ rises through zero with an ε₂ under 2, or under 5 if that zero is sharp. The strongest peak of energy loss can lie far higher. Over 8 eV ε₁ often grazes zero, so the plasmon can be many eV wide, and another zero could have counted. Its energy hasn't been tested against measurement."], "values": {"unscreened_plasma_energy_of_free_electrons_eV": 3.23, "least_unscreened_plasma_energy_over_polarisations_eV": 2.51, "polarisation_of_plasmon_and_onset": "along c", "lowest_plasmon_eV": 17.07, "interband_onset_eV": null, "reflectance_percent": {"450 nm": 51, "550 nm": 55, "633 nm": 53, "650 nm": 55}, "permittivity_at_633_nm": {"ε1": -0.53, "ε2": 19}, "interband_ε2": {"0.5 eV": 81, "0.75 eV": 43, "1 eV": 32, "1.25 eV": 30, "1.5 eV": 28, "2 eV": 18, "3 eV": 14, "5 eV": 11}, "plasmonic_quality_−ε1/ε2_at_633_nm": 0.03, "colour_CIELAB": {"L*": 78, "a*": -3, "b*": 3, "C*": 4}, "sunlight_absorbed_by_an_opaque_piece_percent": 42, "daylight_through_a_10_nm_film_percent": 23, "width_of_hyperbolic_range_eV": 0.0, "absorption_of_a_small_sphere_in_water_um2_per_um3": {"400 to 700 nm": 15, "700 to 1350 nm": 4.9}, "mean_interband_ε2_from_800_to_2500_nm": 39}, "structure": {"cell": {"a": 7.637, "c": 3.587}, "sites": [["Zr", "3f", 0.4124, 0, 0], ["Zr", "3g", 0.7425, 0, 0.5], ["Rh", "1a", 0, 0, 0], ["Ge", "2d", "1/3", "2/3", 0.5]], "relaxed_in": "r²SCAN", "starting_structure": "a guess, made by putting other elements into a known structure and scaling its cell"}, "ground_state": {"method": "r²SCAN", "program": "dft", "energy_above_hull_meV_per_atom": 51, "magnetic_order": "none"}, "notes_on_the_results": {"notes": ["The free electrons' plasma energy is 3.23 eV (2.5 across c and 4.3 along c). The plasmon is given for light polarised along c, where the crystal conducts best. That polarisation's ε₁ first rises through zero at 3.18 eV, but with an ε₂ of 10 that is too damped to count as a plasmon. The lowest zero that is sharp, or has little loss, is the plasmon at 17.07 eV.", "For light polarised along c, the ε₂ of the transitions between bands is already over 1 at 0.3 eV, the lowest energy that is looked at, so no onset is given. A clear window, in which it stays under 1 just above the plasmon, is looked for only where the plasmon lies under 5 eV.", "At 633 nm, by axis, ε is 1.2 + 18i across c and −4.1 + 20i along c. Depending on the polarisation, it reflects 51% across c and 58% along c, a contrast of 7 points.", "The absorption of a small sphere of it in water has no strong, clear peak between 0.5 and 5 eV, but rises to 49 μm² per μm³ by 5 eV. The sphere's plasmon needs ε₁ near −3.5 and a small ε₂.", "From 1.89 eV to 2.88 eV, ε₁ is negative for one polarisation and positive for another, and that is the widest of several such stretches. But to count as hyperbolic it has to be larger in size than ε₂ in both, and no such range is 0.05 eV wide. Within that stretch it comes nearest at 2.21 eV, where ε is 3.8 + 21i across c and −3.8 + 21i along c."]}, "run_times": {"this_property": ["r²SCAN single point with independent-particle optics (9 atoms, 432 k-points, 149 bands, k·p interpolation between the k-points): 80 s on 4 vCPUs (AMD EPYC)."]}}